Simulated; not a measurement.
{"step": "AlCl2* + CuCl* → AlCl3* + Cu*", "face": "η₂-CuAl(001)", "about": "Part of a network of reactions for the thermal atomic layer deposition of CuAl on itself. The slab was cut from the crystal at rev-vdW-DF2's lattice (a = 12.064, b = 4.085, c = 6.914 Å), and is 11.3 Å thick, with its lowest 70% of atoms held and Al and Cu outermost. That cell is monoclinic, with β = 124.9°. In rev-vdW-DF2 it had the lowest surface energy of 43 endings of 6 low-index faces that aren't polar, each in its smallest cell, at chemical potentials midway between those of the film's equilibria with its two neighbouring solids. In rev-vdW-DF2's tests of this slab with Cl, CO and an adatom, a finer k-mesh than the energies' moved an energy of adsorption by up to 0.02 eV (1.6%), a wider cell (where the site was the same) by 0.01 eV (1.1%), and more held layers by 0.05 eV (3.6%), where the percentages are of those energies' mean size. The film is taken to be this form of the crystal, though it may grow in another, or be amorphous.", "method": "Plane-wave PAW DFT in our DFT code. rev-vdW-DF2 made the structures and vibrations, from starts that learned potentials proposed, and r²SCAN+rVV10, optB88-vdW and RPBE are single points on those structures. optB88-vdW is close kin to rev-vdW-DF2, so their agreement shows little, and RPBE has no dispersion, so it binds large fragments too weakly. A star marks what is adsorbed. Each fragment is alone in its cell on a clean face, where a film that grows is crowded and rough. Energies are electronic, with no zero-point energy unless they say so. The slab is Al60Cu55, with its lowest 80 atoms held, in a cell of 1.23 nm² by 30 Å, with a dipole correction. Its k-mesh is 2×2 shifted for structures and 3×3 shifted for energies, which are extrapolated from a Gaussian smearing of 0.2 eV. Each energy had a search for lower electronic states. rev-vdW-DF2's also tested for a magnet, and the other methods have spin only where it found one. Wavenumbers are with the slab held still, so by the reduced mass the stretch of a bond to one of its atoms is too low, by up to about half where that atom is much the lighter. Reactants and products are each at their lowest found, and apart, from runs that aren't among those timed here. For a metal complex that any cycle doses, a whole silane, H2, O2, O3 and N2O, that is only among the forms in which it lands from the gas. Atoms count as bonded within 1.22 times the sum of their covalent radii plus 0.1 Å, and hollows of different stacking aren't told apart.", "search": "The learned potential PET-MAD began 18 scans and 40 guesses with the bonds half made, and refined the lowest, which it also tried at 24 other places. Another learned potential climbed from 32 copies of the lowest tops. DFT tried 3 of the lowest paths, and a lower one may exist. Moves between sites and conformers are taken to be faster than the step. One calculator jumped between all these structures, which is the likely cause of any warning on its trajectory's energy.", "known_errors": ["Against 15 barriers of small molecules on Ru, Rh, Ir and NiAl, derived from measurements (three are those of functionals that match molecular beams, one of them RPBE), the mean absolute error was 0.41 eV (46% of the mean size) in rev-vdW-DF2, 0.50 (55%) in r²SCAN+rVV10, 0.35 (39%) in optB88-vdW and 0.16 (18%) in RPBE. On average rev-vdW-DF2 put the 7 from the gas 0.56 eV (77%) too low, the 5 splittings on the surface 0.29 eV (31%) too low and the 3 recombinations 0.28 eV (22%) too high. In rev-vdW-DF2, 29 differences between them of over 0.2 eV (0.87 on average) were 58% off, and 86% had the right sign. So rev-vdW-DF2 missed our pass mark (0.2 eV and 25%, with differences under 50% off and 85% right in sign). RPBE met it. Trends between faces are barely tested. No measured case had a halogen, a precursor or a large ligand, or was on Mo or a silicide.", "In all 26 whole reactions that were checked against tabulated enthalpies (of metal halides, carbonyls and RuO₄), all four methods put the way from the gaseous precursor to the film too far uphill, by a mean 1.6 to 1.9 eV a molecule (47% to 57% of the mean size). Their spread doesn't show this error, and how it's shared among the steps is unknown.", "A random 162 steps were searched again on PET-MAD alone, about three times as hard and from another seed. In rev-vdW-DF2 its top was over 0.1 eV lower (about 14% of a typical barrier) in 24, and that much higher in 11. Only 10 of the lower ones were converged saddles that lead to the products, and those were at most 0.5 eV lower.", "As a test of the program alone, VASP made r²SCAN+rVV10 single points on the same structures for 1099 steps of smaller fragments without spin. Its barriers differed from our DFT code's by a mean 0.004 eV (0.6% of their mean size), and by at most 0.03."], "outcome": "The top is a saddle that was converged on DFT's forces, with a negative curvature along its mode. DFT relaxations from its two sides gave the structures before and after it. Those could stop at 0.05 eV/Å, so either may be a shelf and no true minimum. It's the highest point of a path of several stages, not all of which DFT followed.", "top_above_the_reactants_eV": {"rev-vdW-DF2": 0.26, "r²SCAN+rVV10": 0.35, "optB88-vdW": 0.19, "RPBE": 0.13, "range": "0.22 eV, 95% of their mean size (0.16 eV without RPBE)"}, "reaction_energy_eV": {"rev-vdW-DF2": 0.07, "r²SCAN+rVV10": 0.16, "optB88-vdW": 0.02, "RPBE": -0.09, "range": "0.25 eV, of values near zero (0.14 eV without RPBE)", "signs": "differ, but only by RPBE's"}, "rates": {"about": "By transition-state theory, at kT/h over the highest in free energy of the top and the two sides, with no tunnelling, diffusion or count of equivalent paths. Where two fragments meet, a constant is per site, and is to be multiplied by both coverages. The adsorbate's atoms vibrate harmonically on a rigid slab, with imaginary modes and those under 50 cm⁻¹ raised to that, which understates the entropy of what is loosely bound.", "°C": [200, 300, 400], "forward": {"rev-vdW-DF2_zero_point_change_to_the_top_eV": 0.0, "rev-vdW-DF2_prefactor_over_the_top_at_300_°C_per_s": "4.5e+12", "log10_rate_constant_per_s": {"rev-vdW-DF2": [9.9, 10.4, 10.7], "r²SCAN+rVV10": [8.9, 9.6, 10.0], "optB88-vdW": [10.6, 11.0, 11.2], "RPBE": [11.3, 11.5, 11.7], "range": [2.4, 1.9, 1.7], "range_without_RPBE": [1.7, 1.4, 1.2]}}, "backward": {"rev-vdW-DF2_zero_point_change_to_the_top_eV": -0.01, "rev-vdW-DF2_prefactor_over_the_top_at_300_°C_per_s": "3.2e+12", "log10_rate_constant_per_s": {"rev-vdW-DF2": [10.5, 10.9, 11.1], "r²SCAN+rVV10": [10.5, 10.9, 11.1], "optB88-vdW": [10.7, 11.0, 11.2], "RPBE": [10.2, 10.6, 10.9], "range": [0.5, 0.4, 0.3], "range_without_RPBE": [0.2, 0.1, 0.1]}}}, "in_rev-vdW-DF2": {"apart": {"AlCl2*": "Al to 3 Al and 2 Cu; Cl to 1 Al (×2)", "CuCl*": "Cu to 3 Al and 2 Cu; Cl to 1 Al", "AlCl3*": "Al to 2 Al and 1 Cu; Cl to 1 Al (×2)", "Cu*": "Cu to 3 Al and 2 Cu"}, "along_the_path": {"before": {"eV_against_the_top_on_the_structures_mesh": -0.24, "parting_Cu4–Cl5_Å": 2.38, "forming_Al1–Cl5_Å": 2.41, "bonded": "Al to 1 Al; Cl to 1 Al (×2); Cu to 3 Al and 2 Cu"}, "top": {"eV_against_the_top_on_the_structures_mesh": 0.0, "parting_Cu4–Cl5_Å": 3.52, "forming_Al1–Cl5_Å": 2.23, "bonded": "Al to 1 Al; Cl to 1 Al; Cu to 3 Al and 2 Cu"}, "after": {"eV_against_the_top_on_the_structures_mesh": -0.07, "parting_Cu4–Cl5_Å": 4.17, "forming_Al1–Cl5_Å": 2.24, "bonded": "Al to 1 Al; Cl to 1 Al; Cu to 3 Al and 2 Cu"}}, "at_the_top": {"bonds_to_the_slab_Å": {"Al1–Al(s)": [2.94], "Cl3–Al(s)": [2.34], "Cu4–Al(s)": [2.37, 2.45, 2.5], "Cu4–Cu(s)": [2.5, 2.53]}, "own_bonds_Å": {"Al1–Cl2": 2.13, "Al1–Cl3": 2.36, "Al1–Cu4": 2.45, "Al1–Cl5": 2.23}, "bader_charge_e": -1.73, "bader_charges_e": {"Al1": 1.96, "Cl2": -0.8, "Cl3": -0.87, "Cu4": -1.21, "Cl5": -0.81}, "work_function_eV": {"clean": 4.09, "with_it": 5.19}, "d_band_centre_of_the_bonded_atoms_when_clean_eV": -3.59, "largest_move_of_a_slab_atom_Å": 0.43, "wavenumbers_cm-1": "34i 35 48 59 81 110 125 132 154 164 212 224 304 371 500", "structure_Å": "Al1 0.00 0.00 2.62; Cl2 -0.44 -0.97 4.47; Cl3 2.27 -0.55 2.31; Cu4 -1.94 0.08 1.13; Cl5 0.27 2.19 2.87; Al(s) -0.53 -1.60 0.21; Al(s) 2.71 0.02 0.09; Cu(s) -2.00 0.03 -1.36; Al(s) -0.76 2.09 0.21; Cu(s) -3.11 -1.82 -0.08; Al(s) -4.13 0.48 0.12"}}, "run_times": ["a search for a fragment's poses with the learned potential PET-MAD (118 atoms): 397 s on 16 vCPUs (AMD EPYC).", "a search for a step's saddles with the learned potential PET-MAD (120 atoms): 2,239 s on 16 vCPUs (Intel Xeon).", "rev-vdW-DF2 search for a saddle and its ends in our DFT code, with the learned potential PET-MAD choosing the steps, 2 runs (120 atoms): 850 to 1,308 s each on 16 vCPUs (AMD EPYC).", "rev-vdW-DF2 relaxation of a slab in our DFT code (115 atoms): 109 s on 16 vCPUs (Intel Xeon).", "rev-vdW-DF2 single point on a slab in our DFT code, with a search for lower electronic states, 3 runs (115 to 120 atoms): 36 to 521 s each on 16 vCPUs (AMD EPYC).", "r²SCAN+rVV10 single point on a slab in our DFT code, with a search for lower electronic states, 2 runs (115 to 120 atoms): 228 to 311 s each on 16 vCPUs (AMD EPYC, Intel Xeon).", "optB88-vdW single point on a slab in our DFT code, with a search for lower electronic states, 2 runs (115 to 120 atoms): 97 to 135 s each on 16 vCPUs (AMD EPYC, Intel Xeon).", "RPBE single point on a slab in our DFT code, with a search for lower electronic states, 2 runs (115 to 120 atoms): 85 to 112 s each on 16 vCPUs (AMD EPYC, Intel Xeon).", "searches for saddles and their ends with a learned potential, and not DFT (120 atoms): 25 s on one shared H100.", "rev-vdW-DF2 force constants of an adsorbate by finite differences in our DFT code (120 atoms): 737 s on 16 vCPUs (AMD EPYC)."]}